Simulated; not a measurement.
{"formula": "Li7N2I", "space_group": "R3m", "property": "Bader charges", "method": {"name": "r²SCAN, with Bader's analysis of the density", "program": "our DFT code", "known_error": "In our tests on over 100 crystals, our DFT code's and VASP's mean charges of an element differed by 0.01 e in the median, and by about 0.3 e at most, in perchlorates, where our DFT code's match a calculation with all the electrons."}, "notes": ["A Bader charge is not an oxidation state: in a salt it's usually smaller, and in an alloy it also counts how the atoms share the space.", "Our own script averages the atoms' charges, and gives any maximum of the density on a bond between two like atoms of a non-metal or metalloid to those atoms.", "The values leave out spin–orbit coupling.", "The remaining notes are on the crystal's structure and ground state.", "The gap in r²SCAN is typically 20 to 30% too narrow, by our tests."], "structure": {"cell": {"a": 7.303, "c": 17.877}, "sites": [["Li", "3a", 0, 0, 0], ["Li", "3a", 0, 0, 0.1153], ["Li", "9b", 0.1154, 0.8846, 0.4137], ["Li", "9b", 0.1416, 0.8584, 0.1784], ["Li", "9b", 0.1721, 0.8279, 0.7266], ["Li", "9b", 0.2128, 0.7872, 0.9629], ["N", "3a", 0, 0, 0.2277], ["N", "9b", 0.154, 0.846, 0.0646], ["I", "3a", 0, 0, 0.6015], ["I", "3a", 0, 0, 0.8413]], "relaxed_in": "r²SCAN", "starting_structure": "a calculated one from the Materials Project"}, "values": {"mean_charges_e": {"Li": 0.86, "N": -2.49, "I": -1.01}, "mean_basin_volumes_Å3": {"Li": 3.6, "N": 29.1, "I": 54.0}}, "ground_state": {"method": "r²SCAN", "program": "our DFT code", "energy_above_hull_meV_per_atom": 1, "magnetic_order": "none"}, "notes_on_the_results": {"notes": ["The remaining notes are on the crystal's structure and ground state.", "The crystal's relaxation began in space group Cm with 20 atoms in the primitive cell, and ended within 0.03 Å of the higher symmetry of space group R3m."]}, "run_times": {"this_property": ["Our DFT code, r²SCAN single point with Bader charges (20 atoms, 5×5×5 k-mesh): 12 s on 16 vCPUs (Intel Xeon)."]}}